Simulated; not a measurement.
{"material": "amorphous B₂Ca₂O₅ on GaN", "family": "amorphous insulators on GaN and silicon carbide", "design": {"channel": "GaN", "host": "Ca", "guest": "B", "share": 0.5, "nitrogen": 0}, "what": "one periodic stack of amorphous B₂Ca₂O₅ and GaN(0001), with two interfaces", "formula": "Ca28Ga120B28H18N120O79", "method": "Quenched from the melt with the learned potential PET-MAD, and partly relaxed in r²SCAN with the channel's inner planes held. The barriers use this stack's line-up, HSE06 edges for the channel, and dielectric-dependent PBE0 edges for the vibrating glass. The channel is two mirrored halves, whose backs are capped with hydrogen and face each other across a gap.", "check_against_measurements": {"summary": "Barriers for holes were compared with 18 photoemission values from three groups, mostly of simple oxides on GaN. A change of insulator within one group's values was 0.63 eV off, against 1.03 eV for predicting no change, but among the metal oxides alone it was hardly better than predicting no change. Barriers for electrons failed the same check (1.6 eV off, no better than no change), and oxynitrides, the interface's own dipole and the other properties are unchecked.", "properties": {"barrier for holes": {"bar": "missed, with an error in a change of 0.63 eV, where 0.5 was allowed and predicting no change gives 1.03", "least_change_taken_as_resolved": "0.65 eV"}}, "failed": {"barrier for electrons": "an error in a change of 1.63 eV, against a bar of 0.50 and 1.60 for predicting no change"}}, "known_limit": "Against 12 measured cases on GaN and SiC, ten of this method's conduction edges were within about 0.8 eV, as often high as low. MgO's was about 3 eV too low, and that of an oxide of Al and Ti 1.5 eV too high. So a change in the barrier for electrons between insulators was no better than predicting none.", "caveats": ["By our own rule, a cell is partly crystallised if its cations' strongest Bragg peak is over half a perfect crystal's. Glassy ones have 0.15 to 0.4 of it, and some lie between.", "The hybrid's gaps of these glasses can miss those of real films by about 2 eV either way. Silica's is 9.9 eV against a measured 8.9 (Afanas'ev and Stesmans, 2000), and MgO's barriers on GaN are 2.3 eV for holes and 0.1 for electrons, against a measured 1.2 and 2.8 (Supardan and colleagues, 2019)."], "quench_ps": 13.8, "partly_crystallised": false, "strongest_bragg_peak_of_the_cations": 0.166, "barriers_ev": {"electrons": 2.772, "holes": 1.321}, "r2scan_gap_at_one_k_point_ev": 1.829, "largest_force_left_ev_angstrom": 0.167, "structure_from_learned_potential": {"lattice_angstrom": [[9.567, 5.524, 0.0], [-9.567, 5.524, 0.0], [0.0, 0.0, 50.019]], "sites_fractional": [["Ga", 0.0076, 0.5055, 0.5658], ["Ga", 0.1681, 0.8367, 0.559], ["Ga", 0.9968, 0.9985, 0.5593], ["Ga", 0.164, 0.3262, 0.5626], ["Ga", 0.3343, 0.6608, 0.5634], ["Ga", 0.3373, 0.1695, 0.5569], ["Ga", 0.4984, 0.498, 0.5592], ["Ga", 0.6698, 0.8335, 0.5607], ["Ga", 0.5011, 0.9994, 0.559], ["Ga", 0.6655, 0.3384, 0.5603], ["Ga", 0.8338, 0.6649, 0.5592], ["Ga", 0.8314, 0.1687, 0.5646], ["N", 0.1713, 0.6694, 0.5494], ["N", 0.3354, 0.0, 0.5457], ["N", 0.1653, 0.1617, 0.5476], ["N", 0.3297, 0.4949, 0.5483], ["N", 0.5015, 0.8309, 0.5495], ["N", 0.5014, 0.335, 0.5462], ["N", 0.6667, 0.6661, 0.5474], ["N", 0.8324, 0.0035, 0.5483], ["N", 0.6663, 0.1702, 0.549], ["N", 0.8388, 0.5006, 0.5492], ["N", 0.0002, 0.833, 0.5473], ["N", 0.999, 0.3348, 0.5504], ["Ga", 0.167, 0.6658, 0.5099], ["Ga", 0.3335, 0.9996, 0.5077], ["Ga", 0.166, 0.1666, 0.5086], ["Ga", 0.3321, 0.4991, 0.5094], ["Ga", 0.4997, 0.832, 0.5094], ["Ga", 0.5009, 0.334, 0.5078], ["Ga", 0.6666, 0.6667, 0.5086], ["Ga", 0.8328, 0.0013, 0.5092], ["Ga", 0.6676, 0.1675, 0.5095], ["Ga", 0.8353, 0.5, 0.5095], ["Ga", 0.0003, 0.8335, 0.5084], ["Ga", 0.9995, 0.3338, 0.5107], ["N", 0.0, 0.5, 0.4962], ["N", 0.1667, 0.8333, 0.4962], ["N", 0.0, 0.0, 0.4962], ["N", 0.1667, 0.3333, 0.4962], ["N", 0.3333, 0.6667, 0.4962], ["N", 0.3333, 0.1667, 0.4962], ["N", 0.5, 0.5, 0.4962], ["N", 0.6667, 0.8333, 0.4962], ["N", 0.5, 0.0, 0.4962], ["N", 0.6667, 0.3333, 0.4962], ["N", 0.8333, 0.6667, 0.4962], ["N", 0.8333, 0.1667, 0.4962], ["Ga", 0.0, 0.5, 0.4571], ["Ga", 0.1667, 0.8333, 0.4571], ["Ga", 0.0, 0.0, 0.4571], ["Ga", 0.1667, 0.3333, 0.4571], ["Ga", 0.3333, 0.6667, 0.4571], ["Ga", 0.3333, 0.1667, 0.4571], ["Ga", 0.5, 0.5, 0.4571], ["Ga", 0.6667, 0.8333, 0.4571], ["Ga", 0.5, 0.0, 0.4571], ["Ga", 0.6667, 0.3333, 0.4571], ["Ga", 0.8333, 0.6667, 0.4571], ["Ga", 0.8333, 0.1667, 0.4571], ["N", 0.1667, 0.6667, 0.4443], ["N", 0.3333, 1.0, 0.4443], ["N", 0.1667, 0.1667, 0.4443], ["N", 0.3333, 0.5, 0.4443], ["N", 0.5, 0.8333, 0.4443], ["N", 0.5, 0.3333, 0.4443], ["N", 0.6667, 0.6667, 0.4443], ["N", 0.8333, 1.0, 0.4443], ["N", 0.6667, 0.1667, 0.4443], ["N", 0.8333, 0.5, 0.4443], ["N", 0.0, 0.8333, 0.4443], ["N", 1.0, 0.3333, 0.4443], ["Ga", 0.1667, 0.6667, 0.4052], ["Ga", 0.3333, 1.0, 0.4052], ["Ga", 0.1667, 0.1667, 0.4052], ["Ga", 0.3333, 0.5, 0.4052], ["Ga", 0.5, 0.8333, 0.4052], ["Ga", 0.5, 0.3333, 0.4052], ["Ga", 0.6667, 0.6667, 0.4052], ["Ga", 0.8333, 1.0, 0.4052], ["Ga", 0.6667, 0.1667, 0.4052], ["Ga", 0.8333, 0.5, 0.4052], ["Ga", 0.0, 0.8333, 0.4052], ["Ga", 1.0, 0.3333, 0.4052], ["N", 0.0, 0.5, 0.3924], ["N", 0.1667, 0.8333, 0.3924], ["N", 0.0, 0.0, 0.3924], ["N", 0.1667, 0.3333, 0.3924], ["N", 0.3333, 0.6667, 0.3924], ["N", 0.3333, 0.1667, 0.3924], ["N", 0.5, 0.5, 0.3924], ["N", 0.6667, 0.8333, 0.3924], ["N", 0.5, 0.0, 0.3924], ["N", 0.6667, 0.3333, 0.3924], ["N", 0.8333, 0.6667, 0.3924], ["N", 0.8333, 0.1667, 0.3924], ["Ga", 0.0, 0.5, 0.3532], ["Ga", 0.1667, 0.8333, 0.3532], ["Ga", 0.0, 0.0, 0.3532], ["Ga", 0.1667, 0.3333, 0.3532], ["Ga", 0.3333, 0.6667, 0.3532], ["Ga", 0.3333, 0.1667, 0.3532], ["Ga", 0.5, 0.5, 0.3532], ["Ga", 0.6667, 0.8333, 0.3532], ["Ga", 0.5, 0.0, 0.3532], ["Ga", 0.6667, 0.3333, 0.3532], ["Ga", 0.8333, 0.6667, 0.3532], ["Ga", 0.8333, 0.1667, 0.3532], ["N", 0.1667, 0.6667, 0.3404], ["N", 0.3333, 1.0, 0.3404], ["N", 0.1667, 0.1667, 0.3404], ["N", 0.3333, 0.5, 0.3404], ["N", 0.5, 0.8333, 0.3404], ["N", 0.5, 0.3333, 0.3404], ["N", 0.6667, 0.6667, 0.3404], ["N", 0.8333, 1.0, 0.3404], ["N", 0.6667, 0.1667, 0.3404], ["N", 0.8333, 0.5, 0.3404], ["N", 0.0, 0.8333, 0.3404], ["N", 1.0, 0.3333, 0.3404], ["H", 0.3333, 1.0, 0.3201], ["H", 0.1667, 0.1667, 0.3201], ["H", 0.3333, 0.5, 0.3201], ["H", 0.5, 0.8333, 0.3201], ["H", 0.6667, 0.6667, 0.3201], ["H", 0.6667, 0.1667, 0.3201], ["H", 0.8333, 0.5, 0.3201], ["H", 0.0, 0.8333, 0.3201], ["H", 1.0, 0.3333, 0.3201], ["Ga", 0.9924, 0.4934, 0.9986], ["Ga", 0.1723, 0.8295, 0.9993], ["Ga", 0.0031, 0.0021, 1.0], ["Ga", 0.1684, 0.3336, 0.0002], ["Ga", 0.335, 0.6631, 0.0012], ["Ga", 0.3394, 0.1683, 0.0002], ["Ga", 0.499, 0.4973, 0.0022], ["Ga", 0.6678, 0.827, 0.9989], ["Ga", 0.4982, 0.9929, 0.0003], ["Ga", 0.6644, 0.3314, 0.9999], ["Ga", 0.8314, 0.6692, 0.0015], ["Ga", 0.8347, 0.1591, 0.999], ["N", 0.1644, 0.6599, 0.0123], ["N", 0.3343, 0.9986, 0.0129], ["N", 0.1723, 0.1682, 0.0126], ["N", 0.3316, 0.4974, 0.0149], ["N", 0.5028, 0.8296, 0.0127], ["N", 0.5018, 0.3324, 0.0139], ["N", 0.6642, 0.6639, 0.0142], ["N", 0.832, 0.9929, 0.013], ["N", 0.6676, 0.1631, 0.0111], ["N", 0.8294, 0.4991, 0.0126], ["N", 0.0059, 0.8343, 0.0115], ["N", 0.9982, 0.3288, 0.012], ["Ga", 0.1661, 0.6654, 0.0515], ["Ga", 0.3333, 0.9998, 0.0518], ["Ga", 0.1679, 0.1675, 0.0517], ["Ga", 0.3328, 0.4996, 0.0528], ["Ga", 0.5009, 0.8326, 0.0518], ["Ga", 0.5003, 0.3332, 0.0524], ["Ga", 0.6662, 0.6668, 0.0525], ["Ga", 0.8328, 0.9988, 0.0517], ["Ga", 0.6672, 0.1663, 0.0512], ["Ga", 0.8328, 0.4997, 0.0517], ["Ga", 0.0015, 0.834, 0.0514], ["Ga", 0.0, 0.3329, 0.0513], ["N", 0.0, 0.5, 0.0647], ["N", 0.1667, 0.8333, 0.0647], ["N", 0.0, 0.0, 0.0647], ["N", 0.1667, 0.3333, 0.0647], ["N", 0.3333, 0.6667, 0.0647], ["N", 0.3333, 0.1667, 0.0647], ["N", 0.5, 0.5, 0.0647], ["N", 0.6667, 0.8333, 0.0647], ["N", 0.5, 0.0, 0.0647], ["N", 0.6667, 0.3333, 0.0647], ["N", 0.8333, 0.6667, 0.0647], ["N", 0.8333, 0.1667, 0.0647], ["Ga", 0.0, 0.5, 0.1038], ["Ga", 0.1667, 0.8333, 0.1038], ["Ga", 0.0, 0.0, 0.1038], ["Ga", 0.1667, 0.3333, 0.1038], ["Ga", 0.3333, 0.6667, 0.1038], ["Ga", 0.3333, 0.1667, 0.1038], ["Ga", 0.5, 0.5, 0.1038], ["Ga", 0.6667, 0.8333, 0.1038], ["Ga", 0.5, 0.0, 0.1038], ["Ga", 0.6667, 0.3333, 0.1038], ["Ga", 0.8333, 0.6667, 0.1038], ["Ga", 0.8333, 0.1667, 0.1038], ["N", 0.1667, 0.6667, 0.1166], ["N", 0.3333, 1.0, 0.1166], ["N", 0.1667, 0.1667, 0.1166], ["N", 0.3333, 0.5, 0.1166], ["N", 0.5, 0.8333, 0.1166], ["N", 0.5, 0.3333, 0.1166], ["N", 0.6667, 0.6667, 0.1166], ["N", 0.8333, 1.0, 0.1166], ["N", 0.6667, 0.1667, 0.1166], ["N", 0.8333, 0.5, 0.1166], ["N", 0.0, 0.8333, 0.1166], ["N", 1.0, 0.3333, 0.1166], ["Ga", 0.1667, 0.6667, 0.1558], ["Ga", 0.3333, 1.0, 0.1558], ["Ga", 0.1667, 0.1667, 0.1558], ["Ga", 0.3333, 0.5, 0.1558], ["Ga", 0.5, 0.8333, 0.1558], ["Ga", 0.5, 0.3333, 0.1558], ["Ga", 0.6667, 0.6667, 0.1558], ["Ga", 0.8333, 1.0, 0.1558], ["Ga", 0.6667, 0.1667, 0.1558], ["Ga", 0.8333, 0.5, 0.1558], ["Ga", 0.0, 0.8333, 0.1558], ["Ga", 1.0, 0.3333, 0.1558], ["N", 0.0, 0.5, 0.1686], ["N", 0.1667, 0.8333, 0.1686], ["N", 0.0, 0.0, 0.1686], ["N", 0.1667, 0.3333, 0.1686], ["N", 0.3333, 0.6667, 0.1686], ["N", 0.3333, 0.1667, 0.1686], ["N", 0.5, 0.5, 0.1686], ["N", 0.6667, 0.8333, 0.1686], ["N", 0.5, 0.0, 0.1686], ["N", 0.6667, 0.3333, 0.1686], ["N", 0.8333, 0.6667, 0.1686], ["N", 0.8333, 0.1667, 0.1686], ["Ga", 0.0, 0.5, 0.2077], ["Ga", 0.1667, 0.8333, 0.2077], ["Ga", 0.0, 0.0, 0.2077], ["Ga", 0.1667, 0.3333, 0.2077], ["Ga", 0.3333, 0.6667, 0.2077], ["Ga", 0.3333, 0.1667, 0.2077], ["Ga", 0.5, 0.5, 0.2077], ["Ga", 0.6667, 0.8333, 0.2077], ["Ga", 0.5, 0.0, 0.2077], ["Ga", 0.6667, 0.3333, 0.2077], ["Ga", 0.8333, 0.6667, 0.2077], ["Ga", 0.8333, 0.1667, 0.2077], ["N", 0.1667, 0.6667, 0.2205], ["N", 0.3333, 1.0, 0.2205], ["N", 0.1667, 0.1667, 0.2205], ["N", 0.3333, 0.5, 0.2205], ["N", 0.5, 0.8333, 0.2205], ["N", 0.5, 0.3333, 0.2205], ["N", 0.6667, 0.6667, 0.2205], ["N", 0.8333, 1.0, 0.2205], ["N", 0.6667, 0.1667, 0.2205], ["N", 0.8333, 0.5, 0.2205], ["N", 0.0, 0.8333, 0.2205], ["N", 1.0, 0.3333, 0.2205], ["H", 0.3333, 1.0, 0.2409], ["H", 0.1667, 0.1667, 0.2409], ["H", 0.3333, 0.5, 0.2409], ["H", 0.5, 0.8333, 0.2409], ["H", 0.6667, 0.6667, 0.2409], ["H", 0.6667, 0.1667, 0.2409], ["H", 0.8333, 0.5, 0.2409], ["H", 0.0, 0.8333, 0.2409], ["H", 1.0, 0.3333, 0.2409], ["O", 0.9545, 0.9534, 0.5973], ["O", 0.9974, 0.6075, 0.9066], ["O", 0.2261, 0.5753, 0.7734], ["O", 0.2857, 0.0842, 0.9055], ["O", 0.5202, 0.8618, 0.6914], ["O", 0.8432, 0.7014, 0.5966], ["O", 0.2641, 0.863, 0.7233], ["B", 0.8356, 0.8209, 0.5981], ["B", 0.4907, 0.0276, 0.7832], ["O", 0.8387, 0.3762, 0.8198], ["B", 0.3207, 0.5065, 0.8968], ["O", 0.4786, 0.9757, 0.8079], ["B", 0.4012, 0.6063, 0.8545], ["O", 0.6004, 0.6225, 0.6965], ["O", 0.3376, 0.509, 0.6548], ["O", 0.9063, 0.5498, 0.7348], ["B", 0.3756, 0.9625, 0.7365], ["Ca", 0.0454, 0.2529, 0.6932], ["Ca", 0.2877, 0.7456, 0.8034], ["Ca", 0.5671, 0.498, 0.8873], ["Ca", 0.5975, 0.808, 0.8237], ["B", 0.7645, 0.2614, 0.6708], ["B", 0.893, 0.7987, 0.7921], ["Ca", 0.3647, 0.6052, 0.7002], ["O", 0.8413, 0.2842, 0.6937], ["Ca", 0.0393, 0.4489, 0.7479], ["O", 0.4693, 0.9507, 0.964], ["Ca", 0.3761, 0.9685, 0.6811], ["O", 0.2726, 0.2803, 0.7066], ["O", 0.5771, 0.394, 0.7004], ["O", 0.1607, 0.786, 0.6597], ["O", 0.9134, 0.6735, 0.6661], ["O", 0.1255, 0.4779, 0.707], ["O", 0.2064, 0.9032, 0.5957], ["B", 0.9498, 0.4866, 0.8248], ["Ca", 0.1663, 0.1055, 0.6181], ["B", 0.5065, 0.2235, 0.9516], ["Ca", 0.6405, 0.7263, 0.7557], ["B", 0.6228, 0.5264, 0.7084], ["O", 0.6771, 0.8671, 0.6562], ["O", 0.8494, 0.1332, 0.9628], ["O", 0.3471, 0.6294, 0.9639], ["Ca", 0.2716, 0.7713, 0.6223], ["B", 0.5832, 0.4342, 0.6094], ["O", 0.7089, 0.8181, 0.5979], ["B", 0.7726, 0.4993, 0.7415], ["B", 0.3432, 0.499, 0.9631], ["O", 0.3159, 0.6195, 0.9075], ["B", 0.7097, 0.2671, 0.7638], ["O", 0.7757, 0.4011, 0.9006], ["O", 0.3499, 0.9216, 0.9239], ["O", 0.8296, 0.3529, 0.6496], ["O", 0.9875, 0.1473, 0.9257], ["B", 0.3754, 0.0593, 0.917], ["Ca", 0.4153, 0.3574, 0.6678], ["B", 0.8252, 0.9561, 0.7302], ["O", 0.0628, 0.1384, 0.656], ["O", 0.6888, 0.3805, 0.7572], ["O", 0.676, 0.6555, 0.9256], ["O", 0.4647, 0.7052, 0.7867], ["Ca", 0.8193, 0.1952, 0.9189], ["O", 0.7072, 0.189, 0.8774], ["O", 0.6031, 0.3262, 0.866], ["Ca", 0.1684, 0.6086, 0.8719], ["Ca", 0.0742, 0.8742, 0.7397], ["O", 0.1193, 0.0374, 0.697], ["B", 0.3412, 0.0169, 0.5953], ["O", 0.3908, 0.9447, 0.7644], ["O", 0.0307, 0.9115, 0.6564], ["Ca", 0.1474, 0.5858, 0.9388], ["Ca", 0.967, 0.5242, 0.6907], ["O", 0.533, 0.6288, 0.8554], ["B", 0.3648, 0.6188, 0.7677], ["O", 0.2726, 0.1143, 0.6581], ["O", 0.3415, 0.6418, 0.5995], ["Ca", 0.8487, 0.037, 0.63], ["Ca", 0.524, 0.8027, 0.928], ["B", 0.0404, 0.7911, 0.6608], ["O", 0.6582, 0.996, 0.8505], ["O", 0.1501, 0.279, 0.5976], ["O", 0.509, 0.4828, 0.5956], ["O", 0.3629, 0.6932, 0.8425], ["O", 0.2261, 0.1072, 0.7398], ["O", 0.6327, 0.1476, 0.6679], ["B", 0.6858, 0.3011, 0.8811], ["Ca", 0.8104, 0.5301, 0.9399], ["O", 0.3578, 0.4233, 0.9092], ["Ca", 0.8151, 0.8215, 0.6855], ["O", 0.0321, 0.5386, 0.6019], ["O", 0.4672, 0.8694, 0.6457], ["O", 0.6538, 0.9795, 0.8997], ["O", 0.2141, 0.8203, 0.9631], ["B", 0.5572, 0.8699, 0.665], ["O", 0.4767, 0.0812, 0.7241], ["O", 0.6558, 0.3716, 0.5972], ["O", 0.8641, 0.8545, 0.7323], ["O", 0.0636, 0.5968, 0.8305], ["O", 0.7741, 0.7799, 0.7988], ["O", 0.6957, 0.5637, 0.7338], ["O", 0.7911, 0.1456, 0.6001], ["O", 0.7232, 0.9497, 0.7464], ["O", 0.5928, 0.1683, 0.7791], ["B", 0.7128, 0.7122, 0.9504], ["O", 0.0212, 0.0521, 0.9647], ["O", 0.6339, 0.3201, 0.9626], ["O", 0.3612, 0.1496, 0.5942], ["O", 0.8065, 0.6883, 0.9655], ["O", 0.2103, 0.3802, 0.9633], ["O", 0.9928, 0.399, 0.8946], ["O", 0.4531, 0.995, 0.5962], ["O", 0.0084, 0.8129, 0.7848], ["B", 0.3427, 0.9015, 0.9516], ["Ca", 0.5161, 0.655, 0.628], ["Ca", 0.1683, 0.4444, 0.6233], ["B", 0.6659, 0.0385, 0.8757], ["B", 0.951, 0.1074, 0.9512], ["Ca", 0.6342, 0.1768, 0.623], ["O", 0.6015, 0.4576, 0.6358], ["O", 0.4101, 0.5891, 0.7446], ["B", 0.9287, 0.4716, 0.8994], ["Ca", 0.6357, 0.1742, 0.8305], ["O", 0.6681, 0.7996, 0.9616], ["Ca", 0.6834, 0.0795, 0.7155], ["Ca", 0.2172, 0.2079, 0.9299], ["Ca", 0.8513, 0.5365, 0.6268], ["O", 0.8691, 0.0425, 0.708], ["O", 0.8175, 0.2578, 0.7562], ["O", 0.4612, 0.4912, 0.9661], ["O", 0.9594, 0.4873, 0.963], ["B", 0.1302, 0.0589, 0.6676], ["O", 0.5085, 0.171, 0.9267], ["B", 0.2067, 0.1441, 0.7148], ["O", 0.2929, 0.4901, 0.8686], ["O", 0.3773, 0.1768, 0.9635], ["Ca", 0.4572, 0.2716, 0.7367]]}, "structure_after_r2scan": {"lattice_angstrom": [[9.567, 5.524, 0.0], [-9.567, 5.524, 0.0], [0.0, 0.0, 50.019]], "sites_fractional": [["Ga", 0.0049, 0.5043, 0.5647], ["Ga", 0.1638, 0.8338, 0.5585], ["Ga", 0.9929, 0.9958, 0.5597], ["Ga", 0.1615, 0.3265, 0.5634], ["Ga", 0.3321, 0.6605, 0.5638], ["Ga", 0.334, 0.1675, 0.5574], ["Ga", 0.4979, 0.4955, 0.5608], ["Ga", 0.6667, 0.8319, 0.5613], ["Ga", 0.4973, 0.9974, 0.5586], ["Ga", 0.6641, 0.3347, 0.5598], ["Ga", 0.8311, 0.6632, 0.5598], ["Ga", 0.8263, 0.1648, 0.5646], ["N", 0.1694, 0.6682, 0.5489], ["N", 0.3315, 0.9987, 0.5456], ["N", 0.1623, 0.1607, 0.5481], ["N", 0.33, 0.4939, 0.5491], ["N", 0.4998, 0.8298, 0.5493], ["N", 0.4989, 0.333, 0.5466], ["N", 0.664, 0.6639, 0.5479], ["N", 0.8293, 0.0008, 0.5483], ["N", 0.6631, 0.1672, 0.5482], ["N", 0.8357, 0.4998, 0.5489], ["N", 0.9963, 0.8308, 0.5473], ["N", 0.9958, 0.3325, 0.5503], ["Ga", 0.1671, 0.6658, 0.5098], ["Ga", 0.3332, 0.9997, 0.5076], ["Ga", 0.1655, 0.1665, 0.509], ["Ga", 0.3324, 0.4989, 0.51], ["Ga", 0.4996, 0.8318, 0.5096], ["Ga", 0.5005, 0.334, 0.5082], ["Ga", 0.666, 0.6663, 0.5091], ["Ga", 0.8322, 0.0009, 0.5094], ["Ga", 0.6673, 0.1671, 0.5093], ["Ga", 0.835, 0.5003, 0.5095], ["Ga", 0.9996, 0.8333, 0.5085], ["Ga", 0.999, 0.3333, 0.5108], ["N", 0.0, 0.5, 0.4962], ["N", 0.1667, 0.8333, 0.4962], ["N", 0.0, 0.0, 0.4962], ["N", 0.1667, 0.3333, 0.4962], ["N", 0.3333, 0.6667, 0.4962], ["N", 0.3333, 0.1667, 0.4962], ["N", 0.5, 0.5, 0.4962], ["N", 0.6667, 0.8333, 0.4962], ["N", 0.5, 0.0, 0.4962], ["N", 0.6667, 0.3333, 0.4962], ["N", 0.8333, 0.6667, 0.4962], ["N", 0.8333, 0.1667, 0.4962], ["Ga", 0.0, 0.5, 0.4571], ["Ga", 0.1667, 0.8333, 0.4571], ["Ga", 0.0, 0.0, 0.4571], ["Ga", 0.1667, 0.3333, 0.4571], ["Ga", 0.3333, 0.6667, 0.4571], ["Ga", 0.3333, 0.1667, 0.4571], ["Ga", 0.5, 0.5, 0.4571], ["Ga", 0.6667, 0.8333, 0.4571], ["Ga", 0.5, 0.0, 0.4571], ["Ga", 0.6667, 0.3333, 0.4571], ["Ga", 0.8333, 0.6667, 0.4571], ["Ga", 0.8333, 0.1667, 0.4571], ["N", 0.1667, 0.6667, 0.4443], ["N", 0.3333, 1.0, 0.4443], ["N", 0.1667, 0.1667, 0.4443], ["N", 0.3333, 0.5, 0.4443], ["N", 0.5, 0.8333, 0.4443], ["N", 0.5, 0.3333, 0.4443], ["N", 0.6667, 0.6667, 0.4443], ["N", 0.8333, 1.0, 0.4443], ["N", 0.6667, 0.1667, 0.4443], ["N", 0.8333, 0.5, 0.4443], ["N", 0.0, 0.8333, 0.4443], ["N", 1.0, 0.3333, 0.4443], ["Ga", 0.1667, 0.6667, 0.4052], ["Ga", 0.3333, 1.0, 0.4052], ["Ga", 0.1667, 0.1667, 0.4052], ["Ga", 0.3333, 0.5, 0.4052], ["Ga", 0.5, 0.8333, 0.4052], ["Ga", 0.5, 0.3333, 0.4052], ["Ga", 0.6667, 0.6667, 0.4052], ["Ga", 0.8333, 1.0, 0.4052], ["Ga", 0.6667, 0.1667, 0.4052], ["Ga", 0.8333, 0.5, 0.4052], ["Ga", 0.0, 0.8333, 0.4052], ["Ga", 1.0, 0.3333, 0.4052], ["N", 0.0, 0.5, 0.3924], ["N", 0.1667, 0.8333, 0.3924], ["N", 0.0, 0.0, 0.3924], ["N", 0.1667, 0.3333, 0.3924], ["N", 0.3333, 0.6667, 0.3924], ["N", 0.3333, 0.1667, 0.3924], ["N", 0.5, 0.5, 0.3924], ["N", 0.6667, 0.8333, 0.3924], ["N", 0.5, 0.0, 0.3924], ["N", 0.6667, 0.3333, 0.3924], ["N", 0.8333, 0.6667, 0.3924], ["N", 0.8333, 0.1667, 0.3924], ["Ga", 0.0, 0.5, 0.3532], ["Ga", 0.1667, 0.8333, 0.3532], ["Ga", 0.0, 0.0, 0.3532], ["Ga", 0.1667, 0.3333, 0.3532], ["Ga", 0.3333, 0.6667, 0.3532], ["Ga", 0.3333, 0.1667, 0.3532], ["Ga", 0.5, 0.5, 0.3532], ["Ga", 0.6667, 0.8333, 0.3532], ["Ga", 0.5, 0.0, 0.3532], ["Ga", 0.6667, 0.3333, 0.3532], ["Ga", 0.8333, 0.6667, 0.3532], ["Ga", 0.8333, 0.1667, 0.3532], ["N", 0.1667, 0.6667, 0.3404], ["N", 0.3333, 1.0, 0.3404], ["N", 0.1667, 0.1667, 0.3404], ["N", 0.3333, 0.5, 0.3404], ["N", 0.5, 0.8333, 0.3404], ["N", 0.5, 0.3333, 0.3404], ["N", 0.6667, 0.6667, 0.3404], ["N", 0.8333, 1.0, 0.3404], ["N", 0.6667, 0.1667, 0.3404], ["N", 0.8333, 0.5, 0.3404], ["N", 0.0, 0.8333, 0.3404], ["N", 1.0, 0.3333, 0.3404], ["H", 0.3333, 1.0, 0.3201], ["H", 0.1667, 0.1667, 0.3201], ["H", 0.3333, 0.5, 0.3201], ["H", 0.5, 0.8333, 0.3201], ["H", 0.6667, 0.6667, 0.3201], ["H", 0.6667, 0.1667, 0.3201], ["H", 0.8333, 0.5, 0.3201], ["H", 0.0, 0.8333, 0.3201], ["H", 1.0, 0.3333, 0.3201], ["Ga", 0.9954, 0.4995, 0.9977], ["Ga", 0.1743, 0.8359, 0.0002], ["Ga", 0.0028, 0.0066, 0.9995], ["Ga", 0.1697, 0.3366, 0.0004], ["Ga", 0.3348, 0.6654, 0.0007], ["Ga", 0.3397, 0.1716, 0.0005], ["Ga", 0.4991, 0.501, 0.002], ["Ga", 0.6686, 0.8309, 0.9992], ["Ga", 0.4998, 0.9981, 0.0002], ["Ga", 0.6648, 0.3349, 0.0004], ["Ga", 0.8318, 0.6722, 0.0009], ["Ga", 0.835, 0.1635, 0.9988], ["N", 0.1664, 0.665, 0.0122], ["N", 0.3368, 0.0036, 0.0134], ["N", 0.172, 0.1704, 0.0126], ["N", 0.3326, 0.5012, 0.0149], ["N", 0.5026, 0.8328, 0.0123], ["N", 0.502, 0.3364, 0.014], ["N", 0.6654, 0.6673, 0.014], ["N", 0.8326, 0.9975, 0.0129], ["N", 0.6688, 0.1672, 0.0114], ["N", 0.8312, 0.5028, 0.0123], ["N", 0.0056, 0.8382, 0.0112], ["N", 0.9994, 0.3335, 0.0116], ["Ga", 0.1663, 0.6657, 0.0514], ["Ga", 0.3338, 0.0007, 0.0521], ["Ga", 0.1678, 0.1676, 0.0517], ["Ga", 0.333, 0.5001, 0.0528], ["Ga", 0.5007, 0.8329, 0.0516], ["Ga", 0.5002, 0.3338, 0.0524], ["Ga", 0.6662, 0.667, 0.0524], ["Ga", 0.8329, 0.9994, 0.0517], ["Ga", 0.6673, 0.1667, 0.0513], ["Ga", 0.8332, 0.5003, 0.0515], ["Ga", 0.0012, 0.8345, 0.0513], ["Ga", 0.0, 0.3337, 0.0511], ["N", 0.0, 0.5, 0.0647], ["N", 0.1667, 0.8333, 0.0647], ["N", 0.0, 0.0, 0.0647], ["N", 0.1667, 0.3333, 0.0647], ["N", 0.3333, 0.6667, 0.0647], ["N", 0.3333, 0.1667, 0.0647], ["N", 0.5, 0.5, 0.0647], ["N", 0.6667, 0.8333, 0.0647], ["N", 0.5, 0.0, 0.0647], ["N", 0.6667, 0.3333, 0.0647], ["N", 0.8333, 0.6667, 0.0647], ["N", 0.8333, 0.1667, 0.0647], ["Ga", 0.0, 0.5, 0.1038], ["Ga", 0.1667, 0.8333, 0.1038], ["Ga", 0.0, 0.0, 0.1038], ["Ga", 0.1667, 0.3333, 0.1038], ["Ga", 0.3333, 0.6667, 0.1038], ["Ga", 0.3333, 0.1667, 0.1038], ["Ga", 0.5, 0.5, 0.1038], ["Ga", 0.6667, 0.8333, 0.1038], ["Ga", 0.5, 0.0, 0.1038], ["Ga", 0.6667, 0.3333, 0.1038], ["Ga", 0.8333, 0.6667, 0.1038], ["Ga", 0.8333, 0.1667, 0.1038], ["N", 0.1667, 0.6667, 0.1166], ["N", 0.3333, 1.0, 0.1166], ["N", 0.1667, 0.1667, 0.1166], ["N", 0.3333, 0.5, 0.1166], ["N", 0.5, 0.8333, 0.1166], ["N", 0.5, 0.3333, 0.1166], ["N", 0.6667, 0.6667, 0.1166], ["N", 0.8333, 1.0, 0.1166], ["N", 0.6667, 0.1667, 0.1166], ["N", 0.8333, 0.5, 0.1166], ["N", 0.0, 0.8333, 0.1166], ["N", 1.0, 0.3333, 0.1166], ["Ga", 0.1667, 0.6667, 0.1558], ["Ga", 0.3333, 1.0, 0.1558], ["Ga", 0.1667, 0.1667, 0.1558], ["Ga", 0.3333, 0.5, 0.1558], ["Ga", 0.5, 0.8333, 0.1558], ["Ga", 0.5, 0.3333, 0.1558], ["Ga", 0.6667, 0.6667, 0.1558], ["Ga", 0.8333, 1.0, 0.1558], ["Ga", 0.6667, 0.1667, 0.1558], ["Ga", 0.8333, 0.5, 0.1558], ["Ga", 0.0, 0.8333, 0.1558], ["Ga", 1.0, 0.3333, 0.1558], ["N", 0.0, 0.5, 0.1686], ["N", 0.1667, 0.8333, 0.1686], ["N", 0.0, 0.0, 0.1686], ["N", 0.1667, 0.3333, 0.1686], ["N", 0.3333, 0.6667, 0.1686], ["N", 0.3333, 0.1667, 0.1686], ["N", 0.5, 0.5, 0.1686], ["N", 0.6667, 0.8333, 0.1686], ["N", 0.5, 0.0, 0.1686], ["N", 0.6667, 0.3333, 0.1686], ["N", 0.8333, 0.6667, 0.1686], ["N", 0.8333, 0.1667, 0.1686], ["Ga", 0.0, 0.5, 0.2077], ["Ga", 0.1667, 0.8333, 0.2077], ["Ga", 0.0, 0.0, 0.2077], ["Ga", 0.1667, 0.3333, 0.2077], ["Ga", 0.3333, 0.6667, 0.2077], ["Ga", 0.3333, 0.1667, 0.2077], ["Ga", 0.5, 0.5, 0.2077], ["Ga", 0.6667, 0.8333, 0.2077], ["Ga", 0.5, 0.0, 0.2077], ["Ga", 0.6667, 0.3333, 0.2077], ["Ga", 0.8333, 0.6667, 0.2077], ["Ga", 0.8333, 0.1667, 0.2077], ["N", 0.1667, 0.6667, 0.2205], ["N", 0.3333, 1.0, 0.2205], ["N", 0.1667, 0.1667, 0.2205], ["N", 0.3333, 0.5, 0.2205], ["N", 0.5, 0.8333, 0.2205], ["N", 0.5, 0.3333, 0.2205], ["N", 0.6667, 0.6667, 0.2205], ["N", 0.8333, 1.0, 0.2205], ["N", 0.6667, 0.1667, 0.2205], ["N", 0.8333, 0.5, 0.2205], ["N", 0.0, 0.8333, 0.2205], ["N", 1.0, 0.3333, 0.2205], ["H", 0.3333, 1.0, 0.2409], ["H", 0.1667, 0.1667, 0.2409], ["H", 0.3333, 0.5, 0.2409], ["H", 0.5, 0.8333, 0.2409], ["H", 0.6667, 0.6667, 0.2409], ["H", 0.6667, 0.1667, 0.2409], ["H", 0.8333, 0.5, 0.2409], ["H", 0.0, 0.8333, 0.2409], ["H", 1.0, 0.3333, 0.2409], ["O", 0.9454, 0.9495, 0.5969], ["O", 0.9899, 0.6034, 0.9052], ["O", 0.2089, 0.5711, 0.7718], ["O", 0.2906, 0.1116, 0.9033], ["O", 0.4836, 0.852, 0.6909], ["O", 0.8383, 0.6972, 0.5974], ["O", 0.2268, 0.8401, 0.7246], ["B", 0.8283, 0.8162, 0.5988], ["B", 0.4711, 0.0311, 0.7809], ["O", 0.8163, 0.3753, 0.8185], ["B", 0.3148, 0.5236, 0.8975], ["O", 0.4789, 0.984, 0.8052], ["B", 0.3943, 0.6145, 0.854], ["O", 0.556, 0.5886, 0.6914], ["O", 0.3038, 0.4954, 0.6547], ["O", 0.8953, 0.5617, 0.7352], ["B", 0.3421, 0.9458, 0.7359], ["Ca", 0.0298, 0.2505, 0.6938], ["Ca", 0.2728, 0.7451, 0.8005], ["Ca", 0.5558, 0.5041, 0.8862], ["Ca", 0.5803, 0.8173, 0.8219], ["B", 0.8164, 0.278, 0.6681], ["B", 0.8695, 0.7985, 0.7923], ["Ca", 0.3438, 0.5966, 0.7], ["O", 0.8242, 0.2994, 0.6949], ["Ca", 0.0144, 0.4442, 0.748], ["O", 0.477, 0.9735, 0.9635], ["Ca", 0.3115, 0.9387, 0.682], ["O", 0.236, 0.2537, 0.7072], ["O", 0.5352, 0.3663, 0.7015], ["O", 0.1117, 0.7584, 0.6595], ["O", 0.8661, 0.6557, 0.665], ["O", 0.1109, 0.4739, 0.7083], ["O", 0.1951, 0.8946, 0.5953], ["B", 0.9304, 0.4839, 0.8228], ["Ca", 0.1495, 0.1042, 0.6184], ["B", 0.507, 0.2362, 0.9519], ["Ca", 0.6208, 0.7245, 0.7551], ["B", 0.5889, 0.5041, 0.7055], ["O", 0.6227, 0.8397, 0.6545], ["O", 0.8477, 0.1428, 0.9622], ["O", 0.339, 0.6298, 0.9632], ["Ca", 0.2457, 0.7569, 0.6226], ["B", 0.5652, 0.3981, 0.6102], ["O", 0.6996, 0.8098, 0.5986], ["B", 0.757, 0.5058, 0.7385], ["B", 0.3426, 0.5027, 0.9624], ["O", 0.3032, 0.6353, 0.9064], ["B", 0.6806, 0.2732, 0.7618], ["O", 0.7625, 0.406, 0.8997], ["O", 0.3438, 0.9474, 0.9245], ["O", 0.9087, 0.3886, 0.6515], ["O", 0.9845, 0.1549, 0.9251], ["B", 0.3753, 0.084, 0.9162], ["Ca", 0.3792, 0.3379, 0.6683], ["B", 0.7949, 0.9521, 0.7282], ["O", 0.045, 0.1307, 0.6571], ["O", 0.6672, 0.3902, 0.7544], ["O", 0.6737, 0.669, 0.9251], ["O", 0.4464, 0.703, 0.7853], ["Ca", 0.8144, 0.1976, 0.9171], ["O", 0.6763, 0.1841, 0.8789], ["O", 0.5898, 0.3335, 0.8652], ["Ca", 0.1504, 0.6003, 0.8689], ["Ca", 0.0326, 0.8471, 0.7389], ["O", 0.0908, 0.01, 0.6969], ["B", 0.3286, 0.0088, 0.595], ["O", 0.3653, 0.938, 0.764], ["O", 0.9919, 0.8955, 0.6558], ["Ca", 0.1565, 0.6425, 0.9379], ["Ca", 0.9697, 0.5383, 0.6903], ["O", 0.528, 0.6433, 0.8554], ["B", 0.347, 0.6114, 0.7666], ["O", 0.2417, 0.0886, 0.6582], ["O", 0.3342, 0.6449, 0.5998], ["Ca", 0.8131, 0.0268, 0.6333], ["Ca", 0.5321, 0.7927, 0.9265], ["B", 0.994, 0.7714, 0.6599], ["O", 0.6361, 0.998, 0.8507], ["O", 0.1422, 0.2824, 0.5984], ["O", 0.5099, 0.4711, 0.5974], ["O", 0.3478, 0.6911, 0.8407], ["O", 0.1885, 0.0806, 0.7403], ["O", 0.7274, 0.1478, 0.6578], ["B", 0.6675, 0.3039, 0.881], ["Ca", 0.8061, 0.5294, 0.9393], ["O", 0.3577, 0.4492, 0.9117], ["Ca", 0.7678, 0.7945, 0.6848], ["O", 0.0244, 0.5394, 0.6007], ["O", 0.4398, 0.8988, 0.647], ["O", 0.6488, 0.9804, 0.8997], ["O", 0.2226, 0.8427, 0.964], ["B", 0.5185, 0.8656, 0.6644], ["O", 0.4379, 0.0611, 0.7218], ["O", 0.6539, 0.3573, 0.5967], ["O", 0.8324, 0.8498, 0.7311], ["O", 0.0467, 0.5926, 0.8276], ["O", 0.7521, 0.7857, 0.798], ["O", 0.6876, 0.5694, 0.7268], ["O", 0.7732, 0.1357, 0.5993], ["O", 0.69, 0.945, 0.7437], ["O", 0.5518, 0.1745, 0.7746], ["B", 0.7139, 0.7199, 0.9503], ["O", 0.0178, 0.0593, 0.9643], ["O", 0.6346, 0.3284, 0.9633], ["O", 0.3472, 0.1413, 0.5948], ["O", 0.8044, 0.6893, 0.9647], ["O", 0.2154, 0.3781, 0.964], ["O", 0.9657, 0.3943, 0.8863], ["O", 0.441, 0.9875, 0.5947], ["O", 0.9818, 0.8058, 0.7851], ["B", 0.3502, 0.9283, 0.9518], ["Ca", 0.4876, 0.6325, 0.6278], ["Ca", 0.1186, 0.4207, 0.6265], ["B", 0.647, 0.0378, 0.8761], ["B", 0.9483, 0.1155, 0.9508], ["Ca", 0.6037, 0.1505, 0.6231], ["O", 0.5589, 0.3789, 0.6367], ["O", 0.3948, 0.5763, 0.7444], ["B", 0.9135, 0.4706, 0.896], ["Ca", 0.6162, 0.1767, 0.831], ["O", 0.6723, 0.8086, 0.962], ["Ca", 0.6597, 0.0811, 0.7128], ["Ca", 0.214, 0.2209, 0.9299], ["Ca", 0.8447, 0.5226, 0.6259], ["O", 0.842, 0.0379, 0.706], ["O", 0.7858, 0.2564, 0.7558], ["O", 0.466, 0.5046, 0.9659], ["O", 0.9714, 0.5103, 0.9622], ["B", 0.0995, 0.0404, 0.6675], ["O", 0.5085, 0.1943, 0.9261], ["B", 0.1713, 0.1169, 0.7152], ["O", 0.2915, 0.4984, 0.8695], ["O", 0.377, 0.1844, 0.9637], ["Ca", 0.4199, 0.2498, 0.7377]]}, "definitions": "The barrier for holes is the channel's valence edge less the insulator's, and that for electrons is the insulator's conduction edge less the channel's. By our own rule, the glass's valence edge passes over one filled level for every 20 anions, which in oxides usually puts it 0.2 to 0.7 eV under the highest, and with nitrogen can put it further. Its conduction edge passes over up to as many empty levels that are spread over fewer than ten atoms.", "run_times": ["r²SCAN and HSE06 on the channel's crystal (4 atoms): 11 s on 16 vCPUs (Intel Xeon).", "melt, quench and vibrations of the glass with PET-MAD, 6 runs (126 atoms): 2,785 to 2,914 s each on 4 vCPUs (AMD EPYC).", "r²SCAN relaxation of the glass in the DFT code, 6 runs (126 atoms): 351 to 1,269 s each on 16 vCPUs (AMD EPYC).", "levels of the glass in the DFT code, once with HSE06 and twice with dielectric-dependent PBE0, 6 runs (126 atoms): 346 to 601 s each on 16 vCPUs (AMD EPYC, Intel Xeon).", "melt and quench of the insulator on the channel with PET-MAD, 10 runs (303 atoms): 808 to 1,700 s each on 16 vCPUs (AMD EPYC, Intel Xeon).", "r²SCAN relaxation of the stack in the DFT code, 10 runs (393 atoms): 502 to 1,156 s each on 16 vCPUs (AMD EPYC, Intel Xeon)."]}